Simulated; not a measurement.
{"formula": "BiNbO4", "space_group": "Cmc2_1", "property": "dielectric response", "method": {"name": "r²SCAN perturbation theory, at 0 K", "program": "dft"}, "notes": ["r²SCAN can greatly overstate the polar distortion of a salt of Pb or Bi, and the frequencies and the static permittivity may then be well off.", "The indices and the reflectance, at normal incidence, hold well below the gap and above the vibrations, and the polarisability is by Clausius and Mossotti's relation. A single permittivity is a mean over directions, and the single index and the reflectance follow from the mean electronic permittivity. The principal indices are listed lowest first, and the birefringence is their spread.", "Tensors have x along a and y in the plane of a and b, and a Born tensor is that of the atom at its site's listed position, with a row for each direction of the field. An element's sites are numbered in the structure's order.", "The listed frequencies are harmonic, at Γ and transverse, with each degenerate set given once, and a negative one is imaginary. Stability away from Γ wasn't calculated.", "The remaining notes are on the crystal's structure and ground state.", "With spin–orbit coupling a gap in r²SCAN is usually too narrow, so it needn't be nearer the real one than the gap without."], "caution": "Some of these results are doubtful; see the notes after them.", "structure": {"cell": {"a": 3.915, "b": 15.106, "c": 5.645}, "sites": [["Bi", "4a", 0, 0.1923, 0], ["Nb", "4a", 0, 0.4177, 0.0444], ["O", "4a", 0, 0.0933, 0.582], ["O", "4a", 0, 0.3009, 0.276], ["O", "4a", 0, 0.3241, 0.806], ["O", "4a", 0, 0.4805, 0.3622]], "relaxed_in": "r²SCAN", "starting_structure": "a calculated one from the Open Quantum Materials Database"}, "values": {"static_permittivity": null, "electronic_permittivity": 5.9, "ionic_permittivity": null, "refractive_index": 2.43, "principal_refractive_indices": [2.366, 2.402, 2.519], "birefringence": 0.153, "reflectance_below_the_gap": 0.174, "electronic_polarisability_Å3_per_formula_unit": 12.4, "static_permittivity_tensor": null, "electronic_permittivity_tensor": [[6.35, 0, 0], [0, 5.6, 0], [0, 0, 5.77]], "born_charges_e": [{"site": "Bi", "mean": 4.65, "tensor": [[5.0, 0, 0], [0, 3.73, 0.22], [0, 0.56, 5.21]]}, {"site": "Nb", "mean": 7.91, "tensor": [[8.98, 0, 0], [0, 8.02, 1.07], [0, -0.29, 6.73]]}, {"site": "O1", "mean": -3.47, "tensor": [[-7.12, 0, 0], [0, -1.49, -0.17], [0, -0.28, -1.79]]}, {"site": "O2", "mean": -3.01, "tensor": [[-3.12, 0, 0], [0, -2.7, 0.04], [0, -0.22, -3.19]]}, {"site": "O3", "mean": -2.99, "tensor": [[-2.32, 0, 0], [0, -3.44, -1.28], [0, -0.71, -3.2]]}, {"site": "O4", "mean": -3.1, "tensor": [[-1.42, 0, 0], [0, -4.12, -2.41], [0, -2.61, -3.75]]}], "infrared_active_frequencies_cm-1": [-119, 66, 78, 103, 112, 128, 133, 148, 231, 244, 258, 283, 289, 293, 330, 348, 387, 397, 430, 439, 444, 480, 502, 575, 643, 684, 877], "permittivity_that_each_adds": null, "other_optical_frequencies_cm-1": [-88, 63, 233, 290, 319, 493], "highest_polar_longitudinal_frequency_cm-1": 939}, "measured": ["Measured on BiNbO4 (Pnna): highest zone-centre phonon 894 cm⁻¹ (powder, Raman scattering at room temperature)."], "ground_state": {"method": "r²SCAN", "program": "dft", "energy_above_hull_meV_per_atom": 25, "magnetic_order": "none"}, "notes_on_the_results": {"notes": ["The static permittivity is too unsure to count as a result. A vibration at Γ is imaginary, at 119i cm⁻¹, so in r²SCAN the crystal would distort, unless zero-point motion or heat holds it. The ions' response holds only at a minimum. Moving the atoms along the vibration at 119i cm⁻¹ would lower the space group to Cc. From the electrons and the real vibrations alone, the static permittivity would be 58.5 along a, 37.2 along b and 72.2 along c, with a mean of 56.0.", "The lowest optical vibration's kinetic energy is 50% O and 49% Nb, and the highest one's 97% O.", "By site, the lowest vibration's kinetic energy is 49% Nb, 18% O4, 13% O1 and 12% O3.", "The remaining notes are on the crystal's structure and ground state.", "The crystal lies 25 meV per atom above another structure of this formula, a measured one (COD 1532718) in space group Pnna.", "Without spin–orbit coupling, a wide gap in r²SCAN of an oxide of Bi is typically within about 10% of the measured edge of absorption."], "on_the_method": {"known_error": "In our tests of r²SCAN on salts of Pb or Bi, without spin–orbit coupling, no electronic permittivity under 10 was compared with a measurement."}}, "run_times": {"this_property": ["r²SCAN DFPT Γ-point phonons, permittivity and Born charges with their ground state (12 atoms, 48 k-points, 48-point k-mesh for the field's response in a reduced basis): 2.5 min on 16 vCPUs (AMD EPYC)."]}}